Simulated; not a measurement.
{"formula": "Sr4In2N", "space_group": "I4_1/amd", "property": "optical response and colour of a metal", "method": {"name": "r²SCAN", "program": "dft", "known_error": "In our tests on 21 metals, its reflectance near 633 nm missed the measured one by 4 percentage points in the median, but by 19 to 28 in copper, TiN and AuAl₂, and in an earlier test by 38 in VN."}, "notes": ["The spectrum is that of independent particles, without local fields or spin–orbit coupling. The free electrons' damping isn't calculated, but taken as 0.1 eV. The transitions between bands are smeared by 0.1 eV, and their lifetimes, which would smooth peaks and dips, are left out.", "A reflectance is a flat surface's at normal incidence, and the colour is that of its mirror reflection in daylight. They and ε are means over polarisations. The film is free-standing and has that mean ε, and the sunlight is AM1.5G. The sphere is far smaller than the wavelength, and a value for a range is a mean over photon energy. The dip is the lowest clear local minimum from 390 to 750 nm, and its place is only rough.", "The lowest plasmon is taken as the first energy at which ε₁ rises through zero with an ε₂ under 2, or under 5 if that zero is sharp. The strongest peak of energy loss can lie far higher."], "values": {"unscreened_plasma_energy_of_free_electrons_eV": 2.09, "least_unscreened_plasma_energy_over_polarisations_eV": 1.15, "polarisation_of_plasmon_and_onset": "across c", "lowest_plasmon_eV": 6.95, "interband_onset_eV": null, "reflectance_percent": {"450 nm": 50, "550 nm": 47, "633 nm": 49, "650 nm": 49}, "permittivity_at_633_nm": {"ε1": 2.5, "ε2": 17}, "dip_in_reflectance": {"wavelength_nm": 520, "reflectance_percent": 44}, "interband_ε2": {"0.5 eV": 5.4, "0.75 eV": 8.6, "1 eV": 9.6, "1.25 eV": 17, "1.5 eV": 18, "2 eV": 17, "3 eV": 9.1, "5 eV": 4.3}, "colour_CIELAB": {"L*": 74, "a*": 4, "b*": -2, "C*": 4}, "sunlight_absorbed_by_an_opaque_piece_percent": 54, "daylight_through_a_10_nm_film_percent": 31, "width_of_hyperbolic_range_eV": 0.1, "absorption_of_a_small_sphere_in_water_um2_per_um3": {"400 to 700 nm": 20, "700 to 1350 nm": 4.6}, "mean_interband_ε2_from_800_to_2500_nm": 12}, "structure": {"origin_choice": 2, "cell": {"a": 5.237, "c": 30.694}, "sites": [["Sr", "8e", 0, 0.25, 0.1253], ["Sr", "8e", 0, 0.25, 0.793], ["In", "8e", 0, 0.25, 0.2835], ["N", "4a", 0, 0.75, 0.125]], "relaxed_in": "r²SCAN", "starting_structure": "a calculated one from the Materials Project"}, "ground_state": {"method": "r²SCAN", "program": "dft", "energy_above_hull_meV_per_atom": 0, "magnetic_order": "none"}, "notes_on_the_results": {"notes": ["The free electrons' plasma energy is 2.09 eV (2.4 across c and 1.1 along c). The plasmon is given for light polarised across c, where the crystal conducts best. That polarisation's ε₁ first rises through zero at 0.59 eV, but with an ε₂ of 8.0 that is too damped to count as a plasmon. The lowest zero that is sharp, or has little loss, is the plasmon at 6.95 eV. By axis, the lowest plasmons are: 6.95 eV (a zero at 0.59 eV is too damped) across c and none under 8 eV (a zero at 0.28 eV is too damped) along c.", "Up to 8 eV, the mean ε₂ of the transitions between bands has a local peak of 20 at 1.6 eV. For light polarised across c, the ε₂ of the transitions between bands is already over 1 at 0.3 eV, the lowest energy that is looked at, so no onset is given. A clear window, in which it stays under 1 just above the plasmon, is looked for only where the plasmon lies under 5 eV.", "At 633 nm, depending on the polarisation, it reflects 48% across c and 52% along c, a contrast of 4 points.", "The absorption of a small sphere of it in water has no strong, clear peak between 0.5 and 5 eV, but rises to 98 μm² per μm³ by 5 eV. The sphere's plasmon needs ε₁ near −3.5 and a small ε₂.", "From 0.37 eV to 0.47 eV the crystal is hyperbolic: ε₁ is negative for one polarisation and positive for another, and in both larger in size than ε₂. The loss matters least at 0.40 eV, where ε is −22 + 15i across c and 11 + 8.1i along c. Its lower end is set by the positive ε₁, and just beyond it ε is 8.8 + 9.1i along c. Its upper end is set by the negative ε₁, and just beyond it ε is −10 + 10i across c."]}, "run_times": {"this_property": ["r²SCAN single point with independent-particle optics (14 atoms, 144 k-points, 154 empty bands): 66 min on 4 vCPUs (Intel Xeon)."]}}